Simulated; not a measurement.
{"about": "The threshold displacement energy is the least kinetic energy that one atom of a crystal has to be given for a defect to be left behind. It decides which ions and electrons damage the crystal in plasma etching, ion implantation and electron microscopy, and it depends strongly on the direction of the kick.", "case": "As, bonded to 4 Al, in AlAs (zinc blende structure), kicked in one direction (about 3° off [−1 −1 −1], 3° from pointing at a bonded neighbour)", "series": ["Displacing As, bonded to 4 Al, in AlAs (zinc blende structure), as the kick's direction (indexed in cubic axes) changes", "Displacing an atom X, bonded to 4 A, in crystals AX of the zinc blende structure, with the kick's direction fixed (about 3° off [−1 −1 −1], 3° from pointing at a bonded neighbour), as the crystal changes"], "method": "Born–Oppenheimer molecular dynamics in r²SCAN, in VASP (plane waves to 300 eV, the PAW files Al, As, one mean-value k-point, no spin, and Gaussian smearing of 0.1 eV), in a cell of 144 atoms at the lattice constants of r²SCAN. One atom of the relaxed crystal is given the kick, and our own velocity Verlet integrator moves the atoms on VASP's forces. Friction on the half of the atoms that lie farthest from the kick stands in for the rest of the crystal. A trajectory ends once every atom is back on a site of its own element, though not necessarily its first one, or once the damage has stopped changing. What is left is then relaxed, and counts as damage if an atom is still out of place and the cell lies over 0.5 eV above the perfect one. The kick is raised in strides of 20%, or more while no atom gets far, and the first stride that leaves damage is halved. Where an atom first went over 1.8 bonds and came back, at under two thirds of the threshold, the kicks 9.5% on either side are tried too.", "limits": "The nuclei are classical and start at rest, with no thermal or zero-point motion, which would blur the threshold. The electrons stay in their lowest state without spin, so excited states and doping play no part. The cell as a whole is neutral, though a vacancy and an interstitial in it can take opposite charges. Damage counts as lasting if it's still there at the end, however small the barrier to its healing, so much of it may not survive at room temperature. A stronger kick doesn't always leave more damage, and a narrow window of damage can be missed between the kicks that were tried, or below them.", "tests_of_the_method": "The cell's size, the friction and the rules for ending a trajectory were tested without DFT, on 180 thresholds in eight classical models of Si, diamond, SiC, GaN, CdTe, quartz and MgO, against longer runs in cells of about 4,000 atoms with no friction, and with the damage relaxed in both. Of the thresholds for any damage, 60% were the same and 86% within 20%, but 8% differed by over a factor of 1.5, and those for a vacancy and an interstitial did about as well. In the same models a search in steps of 9.5% found a lower window of damage in a tenth of the cases, a median 30% lower. The PAW files' errors at short range are from two free atoms' energy in r²SCAN, in VASP at 400 eV, less that with all electrons, in PySCF. Of 24 relaxed vacancy–interstitial pairs that were drawn at random (in Al2O3, AlN, GaAs, Ge, MgO, Si3N4, SiC, SiGe, SiO2), and run for 0.5 ps at about 250 K, 24 lasted. ", "lab_check": "In tetrahedral semiconductors this method passed its check against measurements. It sets r²SCAN's least threshold for a vacancy and an interstitial, over 10 to 16 directions, against one study's least threshold for each atom, as measured by irradiation with electrons: Si in Si, 10.4 against 12.9 eV (−19%, Loferski and Rappaport, Phys. Rev. 111, 432 (1958)); Ge in Ge, 9.52 against 14.5 eV (−34%, Loferski and Rappaport, Phys. Rev. 111, 432 (1958)); C in diamond, 31.1 against 35 eV (−11%, Phys. Rev. B 14, 3690 (1976)); C in SiC (3C), 18 against 21 eV (−14%, Limoge, C. R. Physique 9, 370 (2008)); As in GaAs, 10.4 against 10 eV (+4%, Barry et al., IEEE Trans. Nucl. Sci. 37, 1726 (1990)); P in InP, 10.4 against 8 eV (+30%, Massarani and Bourgoin, Phys. Rev. B 34, 2470 (1986)); Ga in GaN, 23.7 against 19 eV (+25%, IEEE Trans. Nucl. Sci. (2002)). The median error is 19%, against a pass mark of 25%. Of the 13 pairs whose measured values differ by a factor of 1.5 or more, 11 are in the right order, against a mark of 80%, and the error in their log ratios is 32% of those ratios' size, against a mark of 50%. Our rule for an empty site was changed after InP's first results had been seen. That is 7 of the 14 atoms that were planned, and the rest were left out for their cost and their little use in chips. Indium in InP wasn't among them, as its two measurements disagree (3 to 4 eV, and 6.7), but our 10.4 eV is at least 55% over both, and with 6.7 the pairs' order would just miss its mark. Our damage may be among any element and has to last only a picosecond or less, whereas a measurement is put down to one element, and sees only defects that last far longer.", "crystal_in_r²SCAN": {"name": "AlAs (zinc blende structure)", "axes_in_which_directions_are_indexed_Å": {"a": [5.676, 0.0, 0.0], "b": [0.0, 5.676, 0.0], "c": [0.0, 0.0, 5.676]}, "volume_per_atom_Å³": 22.86, "masses_Da": {"Al": 26.98, "As": 74.92}, "shortest_distance_between_the_supercell's_images_Å": 16.5, "the_struck_atom's_bonds_Å": {"Al": [2.46, 2.46, 2.46, 2.46]}, "the_struck_atom's_Bader_charge": -1.98, "mean_Bader_charges": {"Al": 1.98, "As": -1.98}}, "direction": {"name": "about 3° off [−1 −1 −1], 3° from pointing at a bonded neighbour", "unit_vector": [-0.535, -0.607, -0.587], "atoms_near_its_line": [{"element": "Al", "ahead_Å": 2.45, "aside_Å": 0.13}, {"element": "As", "ahead_Å": 3.19, "aside_Å": 2.44}, {"element": "As", "ahead_Å": 3.24, "aside_Å": 2.37}, {"element": "As", "ahead_Å": 3.39, "aside_Å": 2.15}]}, "threshold_displacement_energy_in_r²SCAN": {"for_any_lasting_damage": {"eV": 11.4, "between_eV": [10.9, 11.9]}, "for_a_vacancy_and_an_interstitial": {"eV": 11.4, "between_eV": [10.9, 11.9]}, "about": "Each is the middle of the two kicks that it lies between. The second needs an empty site: one that is left over when as many sites as possible are each given an atom of their own, within 0.8 of their shortest bond, or 0.65 for an atom of another element that has a nearer site. The second is usually sought up to three times the first, or 153 eV. The first also counts switched bonds and swapped atoms, if they cost over 0.5 eV. Either counts damage among any of the crystal's elements, and not only the struck one."}, "kicks_tried_in_r²SCAN": [{"kick_eV": 6.91, "outcome": "no damage: the crystal healed", "farthest_move_of_the_struck_atom_Å": 0.98, "most_kinetic_energy_of_another_atom_eV": 3.4, "fs": 221, "steps": 63, "drift_in_energy_as_percent_of_the_kick": 0.2}, {"kick_eV": 8.29, "outcome": "no damage: the crystal healed", "farthest_move_of_the_struck_atom_Å": 1.07, "most_kinetic_energy_of_another_atom_eV": 4.2, "fs": 234, "steps": 70, "drift_in_energy_as_percent_of_the_kick": 0.0}, {"kick_eV": 9.95, "outcome": "no damage: the crystal healed", "farthest_move_of_the_struck_atom_Å": 1.17, "most_kinetic_energy_of_another_atom_eV": 5.2, "fs": 268, "steps": 80, "drift_in_energy_as_percent_of_the_kick": 0.2}, {"kick_eV": 10.9, "outcome": "no damage: the crystal healed", "farthest_move_of_the_struck_atom_Å": 1.23, "most_kinetic_energy_of_another_atom_eV": 5.8, "fs": 334, "steps": 97, "drift_in_energy_as_percent_of_the_kick": -0.3}, {"kick_eV": 11.9, "outcome": "damage (empty sites: 1 Al; atoms between sites or sharing one: 1 Al)", "farthest_move_of_the_struck_atom_Å": 1.28, "most_kinetic_energy_of_another_atom_eV": 6.4, "stored_energy_eV": 5.43, "fs": 463, "steps": 116, "drift_in_energy_as_percent_of_the_kick": 0.3}], "course_of_the_weakest_damaging_kick_in_r²SCAN": {"kick_eV": 11.9, "columns": ["fs", "the struck atom's distance from its site, Å", "its kinetic energy, eV", "the cell's potential energy, eV"], "rows": [[7.12, 0.39, 10.68, 1.16], [9.26, 0.5, 9.69, 2.04], [13.95, 0.71, 6.64, 4.14], [19.43, 0.91, 3.24, 4.66], [26.92, 1.07, 1.16, 4.01], [40.55, 1.23, 0.22, 5.32], [61.25, 1.27, 0.04, 7.46], [92.46, 1.12, 0.1, 8.75], [136.29, 0.71, 0.79, 8.72], [204.46, 0.11, 0.18, 8.01], [301.86, 0.4, 0.04, 8.85], [452.82, 0.53, 0.02, 7.37]], "highest_potential_energy": {"eV": 9.08, "as_percent_of_the_kick": 76, "fs": 83.5, "the_struck_atom's_distance_from_its_site_Å": 1.16}, "most_kinetic_energy_of_another_atom": {"element": "Al", "eV": 6.42, "fs": 28.6}, "closest_approaches_Å": {"Al–Al": 2.54, "Al–As": 1.84, "As–As": 3.05}, "error_of_the_PAW_files_for_two_free_atoms_that_close_as_percent_of_the_kick": {"Al–As": 0.0}}, "what_it_leaves_in_r²SCAN": {"kick_eV": 11.9, "the_struck_atom_ends": "on its own site, 0.2 Å from its start", "empty_sites": [{"element": "Al", "from_the_struck_atom's_site_Å": 2.46}], "atoms_out_of_place": 1, "those_atoms": [{"atom": "another Al (number 0)", "moved_Å": 4.82, "nearest_site": "As", "from_that_site_Å": 2.43, "from_the_nearest_empty_site_or_its_periodic_image_Å": 4.82, "neighbours_Å": [["As", 2.44], ["As", 2.44], ["As", 2.44], ["As", 2.49], ["Al", 3.01], ["Al", 3.01], ["Al", 3.01]]}], "atoms_that_took_a_like_atom's_site": 0, "stored_energy_eV": 5.43, "stored_as_percent_of_the_kick": 46}, "energies_by_method": {"about": "Single points in VASP, without spin, on the r²SCAN structures from the kick of 11.9 eV, each less the perfect cell's energy in the same method. They show how far the methods agree on the energies behind the threshold, and aren't thresholds themselves.", "potential_energy_of_its_highest_frame": {"r²SCAN": {"eV": 9.08}, "PBEsol": {"eV": 8.02, "percent_over_r²SCAN": -11.7}, "RPBE": {"eV": 8.24, "percent_over_r²SCAN": -9.2}, "HSE06": {"eV": 9.13, "percent_over_r²SCAN": 0.6}, "with_other_settings": {"r²SCAN on four k-points": {"eV": 9.09, "percent_over_r²SCAN": 0.2}}, "the_methods_agree_on_its_sign": true}, "energy_stored_in_the_relaxed_damage": {"r²SCAN": {"eV": 5.43}, "PBEsol": {"eV": 4.61, "percent_over_r²SCAN": -15.1}, "RPBE": {"eV": 4.7, "percent_over_r²SCAN": -13.4}, "HSE06": {"eV": 5.48, "percent_over_r²SCAN": 0.8}, "with_other_settings": {"r²SCAN on four k-points": {"eV": 5.44, "percent_over_r²SCAN": 0.3}}, "the_methods_agree_on_its_sign": true}, "spin": "In r²SCAN, a start from parallel moments on the atoms around the damage finds no lower state with spin."}, "projectiles_from_r²SCAN's_threshold_for_any_damage": {"about": "The least energy with which each could hand a free atom of this element 11.4 eV, in one head-on collision. These aren't a real ion's thresholds: it loses energy on its way in and pushes on several atoms at once, but in a compound can hand on more by way of another element's atom.", "ions_eV": {"H": 218.0, "He": 59.2, "B": 25.9, "F": 17.7, "Ar": 12.6, "As": 11.4, "Xe": 12.3}, "electron_keV": 301.0}, "structures": {"about": "Lengths are in Å, positions are Cartesian, and atoms are counted from 0.", "primitive_cell": {"symbols": ["Al", "As"], "cell": [[0.0, 2.8381, 2.8381], [2.8381, 0.0, 2.8381], [2.8381, 2.8381, 0.0]], "positions": [[0.0, 0.0, 0.0], [1.4191, 1.4191, 1.4191]]}, "struck_atom_of_the_primitive_cell": 1, "supercell_in_primitive_vectors": [[-5, 2, 2], [-2, 5, -1], [2, 1, -5]], "struck_atom_of_the_supercell": {"number": 1, "starts_at": [15.61, -9.933, -1.419]}, "supercell_after_the_kick_of_11.9_eV": {"symbols": ["Al", "As", "Al", "As", "Al", "As", "Al", "As", "Al", "As", "Al", "As", "Al", "As", "Al", "As", "Al", "As", "Al", "As", "Al", "As", "Al", "As", "Al", "As", "Al", "As", "Al", "As", "Al", "As", "Al", "As", "Al", "As", "Al", "As", "Al", "As", "Al", "As", "Al", "As", "Al", "As", "Al", "As", "Al", "As", "Al", "As", "Al", "As", "Al", "As", "Al", "As", "Al", "As", "Al", "As", "Al", "As", "Al", "As", "Al", "As", "Al", "As", "Al", "As", "Al", "As", "Al", "As", "Al", "As", "Al", "As", "Al", "As", "Al", "As", "Al", "As", "Al", "As", "Al", "As", "Al", "As", "Al", "As", "Al", "As", "Al", "As", "Al", "As", "Al", "As", "Al", "As", "Al", "As", "Al", "As", "Al", "As", "Al", "As", "Al", "As", "Al", "As", "Al", "As", "Al", "As", "Al", "As", "Al", "As", "Al", "As", "Al", "As", "Al", "As", "Al", "As", "Al", "As", "Al", "As", "Al", "As", "Al", "As", "Al", "As", "Al", "As"], "cell": [[11.3525, -8.5144, -8.5144], [11.3525, -8.5144, 8.5144], [-11.3525, -8.5144, 8.5144]], "positions": [[11.41, -14.14, -5.62], [15.49, -10.05, -1.53], [14.11, -14.11, -0.05], [15.61, -12.75, 1.39], [14.19, -17.02, 2.84], [15.62, -15.61, 4.25], [17.01, -14.16, 2.81], [18.44, -12.77, 4.26], [14.18, -19.86, 5.68], [15.62, -18.45, 7.09], [8.52, -8.47, -5.68], [9.94, -7.09, -4.25], [8.47, -11.25, -2.74], [9.99, -9.93, -1.41], [11.43, -8.56, -2.92], [12.78, -7.13, -1.42], [8.52, -14.2, 0.04], [9.94, -12.76, 1.42], [11.43, -11.44, -0.05], [12.78, -9.93, 1.39], [8.49, -17.05, 2.86], [9.93, -15.61, 4.25], [11.35, -14.2, 2.83], [12.78, -12.77, 4.24], [14.19, -11.35, 2.8], [15.6, -9.93, 4.26], [8.48, -19.87, 5.68], [9.94, -18.45, 7.1], [11.34, -17.03, 5.66], [12.79, -15.62, 7.07], [14.2, -14.18, 5.65], [15.62, -12.79, 7.1], [8.49, -22.68, 8.49], [9.93, -21.29, 9.93], [5.68, -8.5, -2.83], [7.11, -7.1, -1.42], [2.83, -14.19, 0.01], [4.27, -12.78, 1.42], [5.68, -11.35, 0.01], [7.11, -9.94, 1.42], [8.54, -8.52, -0.01], [9.94, -7.1, 1.42], [2.76, -17.08, 2.92], [4.26, -15.64, 4.27], [5.66, -14.22, 2.87], [7.09, -12.77, 4.26], [8.52, -11.36, 2.84], [9.94, -9.93, 4.25], [11.37, -8.53, 2.81], [12.77, -7.1, 4.26], [5.61, -17.1, 5.76], [7.09, -15.59, 7.09], [8.51, -14.19, 5.66], [9.92, -12.74, 7.07], [11.37, -11.34, 5.65], [12.76, -9.92, 7.1], [5.61, -19.78, 8.44], [7.09, -18.45, 9.95], [8.43, -17.09, 8.45], [9.97, -15.57, 9.97], [-0.01, -11.37, 0.0], [1.44, -9.95, 1.4], [2.85, -8.52, -0.01], [4.28, -7.12, 1.4], [5.72, -5.67, 0.01], [7.1, -4.25, 1.43], [0.0, -14.2, 2.83], [1.43, -12.79, 4.26], [2.85, -11.38, 2.85], [4.26, -9.93, 4.24], [5.72, -8.51, 2.84], [7.1, -7.09, 4.27], [2.84, -14.23, 5.68], [4.25, -12.77, 7.09], [5.68, -11.36, 5.68], [7.09, -9.92, 7.09], [8.52, -8.51, 5.67], [9.93, -7.08, 7.09], [2.92, -17.1, 8.44], [4.24, -15.61, 9.93], [5.65, -14.2, 8.52], [7.07, -12.75, 9.92], [8.5, -11.33, 8.5], [9.91, -9.91, 9.91], [5.65, -17.02, 11.34], [7.07, -15.62, 12.8], [0.03, -5.64, -0.11], [1.44, -4.23, 1.44], [2.94, -2.74, -0.05], [4.26, -1.41, 1.48], [-2.84, -11.37, 2.84], [-1.43, -9.96, 4.29], [0.03, -8.63, 2.87], [1.44, -7.07, 4.28], [3.1, -5.61, 2.91], [4.14, -4.1, 4.42], [-2.83, -14.19, 5.67], [-1.41, -12.78, 7.1], [0.02, -11.38, 5.69], [1.41, -9.93, 7.1], [2.94, -8.56, 5.78], [4.26, -7.03, 7.1], [5.63, -5.6, 5.59], [7.07, -4.24, 7.1], [0.02, -14.22, 8.5], [1.41, -12.77, 9.93], [2.84, -11.36, 8.52], [4.26, -9.92, 9.93], [5.66, -8.49, 8.5], [7.08, -7.08, 9.93], [2.83, -14.19, 11.35], [4.25, -12.77, 12.77], [5.66, -11.34, 11.36], [7.1, -9.93, 12.76], [2.84, -17.02, 14.19], [4.26, -15.61, 15.62], [0.0, 0.04, 0.01], [1.43, 1.42, 1.43], [-2.95, -5.64, 2.87], [-1.4, -4.24, 4.28], [0.06, -2.58, 2.9], [1.57, -1.54, 4.42], [-5.68, -11.34, 5.67], [-4.27, -9.94, 7.11], [-2.85, -8.53, 5.7], [-1.44, -7.12, 7.12], [0.06, -5.61, 5.94], [1.57, -4.1, 6.97], [-2.83, -11.36, 8.52], [-1.42, -9.94, 9.94], [0.0, -8.51, 8.55], [1.44, -7.08, 9.93], [-2.83, -14.2, 11.35], [-1.43, -12.76, 12.78], [-0.01, -11.36, 11.36], [1.42, -9.93, 12.77], [-0.01, -14.19, 14.18], [1.42, -12.77, 15.61], [-5.7, -5.67, 5.69], [-4.25, -4.27, 7.1], [-5.69, -8.52, 8.54], [-4.27, -7.1, 9.95], [-5.72, -11.44, 11.43], [-4.29, -9.93, 12.79]]}}, "run_times": ["r²SCAN relaxation of the crystal's own cell in VASP (2 atoms): 82 s on 16 vCPUs (AMD EPYC).", "r²SCAN relaxation in VASP (144 atoms): 233 s on 32 vCPUs (Intel Xeon).", "a leg of a r²SCAN trajectory in VASP, 7 runs (144 atoms): 655 to 3,644 s each on 32 vCPUs (AMD EPYC, Intel Xeon).", "r²SCAN relaxation after a trajectory, in VASP (144 atoms): 312 s on 32 vCPUs (AMD EPYC).", "single points in VASP (r²SCAN, PBEsol, RPBE), 3 runs (144 atoms): 90 to 139 s each on 32 vCPUs (AMD EPYC, Intel Xeon).", "single point in VASP (r²SCAN), 4 runs (144 atoms): 129 to 321 s each on 32 vCPUs (AMD EPYC, Intel Xeon).", "single points in VASP (r²SCAN, HSE06), 3 runs (144 atoms): 1,098 to 1,140 s each on 32 vCPUs (AMD EPYC, Intel Xeon).", "r²SCAN single point in VASP, with Bader's charges by critic2 (144 atoms): 220 s on 32 vCPUs (AMD EPYC)."]}